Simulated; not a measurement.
{"formula": "Sc4CoRh3", "space_group": "Pmmm", "property": "magnetic ground state among collinear orders", "method": {"name": "r²SCAN", "program": "dft", "known_error": "On metals of V to Ni other than oxides and halides in our tests, it told rightly whether a magnet has a net moment or is an antiferromagnet in 82 of 96, made strong magnets' net moments 14% too large on average, and gave moments to 13 of 22 that have no magnetic order. Its competing phases and elements may have used any of our builds. Put on one zero, their energies agreed within 0.13 meV per atom in nine of ten, but about one magnetic run in fifty ended in another state."}, "notes": ["The moments are spins alone, and a site's is that within a sphere whose radius is about 0.4 of its atom's shortest bond.", "A label such as Sc3 counts that element's sites, in the structure's order.", "r²SCAN puts the magnetic metals Cr, Fe and Co too low in energy beside many of their compounds, so one that has been made can seem unstable, most of all where that element is among its competing phases.", "Plain r²SCAN's moments in the antiferromagnetic metals that we tested were about right where the measured ones are large, but 1 to 2 μB too high where those are about 2 μB or less. Plain r²SCAN also gives moments, small or large, to many metals that have no magnetic order."], "caution": "Some of these results are doubtful; see the notes after them.", "structure": {"cell": {"a": 3.183, "b": 4.527, "c": 9.071}, "sites": [["Sc", "1a", 0, 0, 0], ["Sc", "1c", 0, 0, 0.5], ["Sc", "2r", 0, 0.5, 0.246], ["Co", "1f", 0.5, 0.5, 0], ["Rh", "1h", 0.5, 0.5, 0.5], ["Rh", "2s", 0.5, 0, 0.2499]], "relaxed_in": "r²SCAN", "starting_structure": "a calculated one from the Alexandria database"}, "values": {"magnetic_order": "antiferromagnetic", "kind_of_order_is_decided_in_this_method": true, "net_moment_μB_per_formula_unit": 0.0, "site_moments_μB": {"Sc3": [0.07, -0.07], "Co": [1.33, -1.33], "Rh1": [0.14, -0.14]}, "list_of_orders": [{"order": "the ground state's order (spins opposed in none of the Co–Co pairs at 3.18 Å, all at 4.53 Å and none at 9.06 Å)", "energy_meV_per_magnetic_atom": -32}, {"order": "parallel spins", "energy_meV_per_magnetic_atom": 0}, {"order": "spins opposed in none of the Co–Co pairs at 3.18 Å, all at 4.53 Å and all at 9.06 Å", "energy_meV_per_magnetic_atom": 8.9}, {"order": "spins opposed in none of the Co–Co pairs at 3.18 Å, none at 4.53 Å and half at 9.06 Å", "energy_meV_per_magnetic_atom": 11.9}, {"order": "spins opposed in all of the Co–Co pairs at 3.18 Å, none at 4.53 Å and none at 9.06 Å", "energy_meV_per_magnetic_atom": 24}]}, "ground_state": {"method": "r²SCAN", "program": "dft", "energy_above_hull_meV_per_atom": 3}, "notes_on_the_results": {"notes": ["By their coarse meshes of k-points, the list's energies can be several meV off.", "Spins are parallel out to 3.18 Å, and opposed in all of the Co–Co pairs at 4.53 Å and in all at 5.53 Å. The spins form alternating (010) layers, 4.5 Å apart.", "This is the lowest state found from 12 collinear starts. The list's distances and energies, per Co, are from rougher runs with fewer k-points, on the structure relaxed from parallel spins. With the two compared states relaxed and with the full k-points, this state lies 32 meV per Co below parallel spins. The list leaves out further states, from +25 up."]}}